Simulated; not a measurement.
{"formula": "Bi2S3", "space_group": "R-3c", "property": "spin–orbit splittings at the band edges", "method": {"name": "r²SCAN with spin–orbit coupling", "program": "dft", "known_error": "In our tests on 11 semiconductors with no atom heavier than tellurium, r²SCAN's split-off energies were typically 5% under the measured ones (in Carrier and Wei, arXiv:cond-mat/0403409), while its gaps are usually too narrow, and its spin splittings have had only one test against measurement (Sakano et al., arXiv:1205.3005)."}, "notes": ["The bands, and so the gap, were made self-consistent with spin–orbit coupling, with no atom moved.", "The crystal has an inversion, which with time reversal keeps every level twofold, so no band's spins are split.", "Coordinates of k are in the reciprocal axes of the conventional cell.", "The remaining notes are on the crystal's structure and ground state.", "Without spin–orbit coupling, the gap in r²SCAN+rVV10 of a compound of Pb, Bi or Po can be far wider than the real one, as it is in PbTe and Bi₂Te₃.", "With spin–orbit coupling a gap in r²SCAN+rVV10 is usually too narrow, so it needn't be nearer the real one than the gap without."], "structure": {"cell": {"a": 7.13, "c": 18.655}, "sites": [["Bi", "12c", 0, 0, 0.1493], ["S", "18e", 0.2929, 0, 0.25]], "relaxed_in": "r²SCAN+rVV10", "starting_structure": "a calculated one from the Open Quantum Materials Database"}, "values": {"r²SCAN_gap_without_the_coupling_eV": 1.22, "r²SCAN_gap_with_the_coupling_eV": 0.67, "valence_top_at": "near k = (0, 0, 0.5)", "conduction_bottom_at": "near k = (0, 0.15, 0.35)", "valence_spin_splitting_meV": 0, "valence_spin_splitting_coefficient_α_eV_Å": 0, "conduction_spin_splitting_meV": 0, "conduction_spin_splitting_coefficient_α_eV_Å": 0}, "measured": ["Measured on Bi2S3 (Pnma): band gap 1.3 eV (298 K).", "Measured on Bi2S3 (orthorhombic, Pnma): band gap 1.25 eV.", "Measured on Bi2S3 (orthorhombic, Pnma): band gap 1.3 eV."], "ground_state": {"method": "r²SCAN+rVV10", "program": "dft", "energy_above_hull_meV_per_atom": 62, "magnetic_order": "none"}, "notes_on_the_results": {"notes": ["Without the coupling, neither edge is a threefold level that lies clear of the other bands, so no split-off energy is given.", "The remaining notes are on the crystal's structure and ground state.", "The crystal lies 62 meV per atom above another structure of this formula, a measured one (COD 9003474) in space group Pnma."]}, "run_times": {"this_property": ["r²SCAN single point, 2 runs (10 atoms): 6 s (50 k-points) and 9 s (162 k-points) on 4 vCPUs (AMD EPYC).", "r²SCAN single point with band energies, 4 runs (10 atoms, 50 k-points): from 8 s (bands at 15 k-points) to 13 s (bands at 39 k-points) on 4 vCPUs (AMD EPYC), summing to 41 s.", "r²SCAN+SOC single point with band energies (10 atoms, 50 k-points, with a search for the band edges over many further k-points): 13 s on 16 vCPUs (AMD EPYC).", "Together these used 7.2 vCPU-minutes."]}}